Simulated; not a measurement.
{"formula": "C10H10HgI2N4", "space_group": "P-1", "property": "refractive index and optical absorption", "method": {"name": "r²SCAN+rVV10 by independent particles, moved to HSE06's gap, without excitons, local fields, phonons or spin–orbit coupling", "program": "dft", "known_error": "In our tests on three crystals of molecules or rare-gas atoms the refractive index was 6 to 9% too high, partly because their relaxed cells are denser than the measured ones."}, "notes": ["Local fields, which are strong in a molecule or a molecular ion, would lower the index most along its bonds, and can halve the birefringence. If p, d or f levels of Hg and I form a band edge, spin–orbit coupling mixes them, which can brighten a weak or forbidden transition, though not one that parity forbids, and can shrink the spread between polarisations.", "The onsets rest on HSE06's gap, which is too narrow in such crystals, and leave out excitons, which lower a real edge and so take back much of that error, or reverse it. In our two tests, that gap lay 0.3 and 0.4 eV above the measured edge of absorption.", "Coordinates of k are in the reciprocal axes of the conventional cell.", "The remaining notes are on the crystal's structure and ground state.", "With spin–orbit coupling a gap in r²SCAN+rVV10 is usually too narrow, so it needn't be nearer the real one than the gap without."], "caution": "Some of these results are doubtful; see the notes after them.", "values": {"refractive_index_at_long_wavelengths": 2.05, "electronic_permittivity": 4.19, "refractive_index_at_589_nm": 2.32, "refractive_index_at_589_nm_by_polarisation": {"at 38° from a": 1.86, "at 35° from b": 2.03, "at 50° from c": 2.91}, "birefringence_at_long_wavelengths": 0.585, "birefringence_at_589_nm": 1.046, "abbe_number": null, "onset_of_direct_absorption_at_1_per_μm_eV": 2.44, "onset_above_band_gap_eV": 0.07, "onset_of_direct_absorption_at_10_per_μm_eV": 2.6, "direct_absorption_at_589_nm_per_μm": 0, "efficiency_of_an_ideal_solar_cell_0.5_μm_thick_by_direct_absorption_percent": 13.6}, "structure": {"cell": {"a": 7.247, "b": 10.312, "c": 10.6, "alpha": 115.02, "beta": 92.2, "gamma": 100.92}, "sites": [["Hg", "2i", 0.2035, 0.1786, 0.1077], ["C", "2i", 0.0956, 0.8219, 0.4599], ["C", "2i", 0.1069, 0.8225, 0.3289], ["C", "2i", 0.12, 0.7003, 0.4789], ["C", "2i", 0.1421, 0.7023, 0.2168], ["C", "2i", 0.1553, 0.5789, 0.367], ["C", "2i", 0.1677, 0.5801, 0.236], ["C", "2i", 0.2995, 0.3483, 0.9207], ["C", "2i", 0.3497, 0.4632, 0.7543], ["C", "2i", 0.3649, 0.1375, 0.8011], ["C", "2i", 0.3903, 0.2145, 0.7212], ["N", "2i", 0.2122, 0.4565, 0.1306], ["N", "2i", 0.2521, 0.4687, 0.0201], ["N", "2i", 0.309, 0.2217, 0.924], ["N", "2i", 0.3494, 0.3469, 0.7976], ["H", "2i", 0.0683, 0.9164, 0.5477], ["H", "2i", 0.0907, 0.9178, 0.3141], ["H", "2i", 0.113, 0.7012, 0.5812], ["H", "2i", 0.153, 0.7024, 0.1153], ["H", "2i", 0.1776, 0.4837, 0.3798], ["H", "2i", 0.2179, 0.439, 0.6873], ["H", "2i", 0.3862, 0.0291, 0.7769], ["H", "2i", 0.4684, 0.4701, 0.6959], ["H", "2i", 0.4345, 0.1859, 0.6186], ["H", "2i", 0.3627, 0.5665, 0.8472], ["I", "2i", 0.1943, 0.8513, 0.9285], ["I", "2i", 0.3864, 0.2349, 0.3574]], "relaxed_in": "r²SCAN+rVV10", "starting_structure": "a measured one from the Crystallography Open Database"}, "ground_state": {"method": "r²SCAN+rVV10", "program": "dft", "energy_above_hull_meV_per_atom": 260, "magnetic_order": "none"}, "notes_on_the_results": {"notes": ["Every transition is moved up by 0.69 eV, which makes the least direct gap 2.37 eV, as in HSE06. That is also its band gap, to within 0.02 eV.", "The transition across r²SCAN+rVV10's least direct gap, at the zone-boundary point k = (0, 0.5, −0.5), is forbidden or nearly so: its Kane energy 2|p|²/m is under 0.01 eV. The first transition at that point whose mean Kane energy is 1 eV or more lies 1.80 eV higher.", "Some polarisation reaches 1 per μm at 2.40 eV, and at 2.59 eV all of them do, a spread of 0.19 eV. The first polarisation lies at 52° from a and the last at 36° from b, 83° apart.", "Up to 9 eV, the mean ε₂, smoothed by 0.1 eV, has 5 peaks, of which the lowest in energy and the most prominent are 5.5 at 2.8 eV, 2.8 at 5.0 eV, 3.1 at 6.2 eV and 3.5 at 8.2 eV.", "The mean index rises by 0.6731 from 656 to 486 nm, for an Abbe number of 2.0, which doesn't count, since the crystal absorbs at or near those wavelengths.", "Sunlight (AM1.5G) offers 8.0 mA/cm² above the band gap of 2.36 eV, of which a film 500 nm thick on a mirror, with no reflection at its front, absorbs 7.2. With only the radiative loss of a perfect absorber with that gap, a film's efficiency would be 13.6%.", "Spin–orbit coupling, which is left out, narrows the least direct gap by 0.19 eV, and may move the onsets by as much.", "The remaining notes are on the crystal's structure and ground state.", "Its volume ends 6% smaller than in the measured structure from which it began. The calculation leaves out thermal and zero-point expansion.", "In our tests on crystals of molecules, so narrow a gap in r²SCAN+rVV10 was typically 25 to 40% narrower than HSE06's, which may itself be too narrow."]}, "run_times": {"this_property": ["HSE06 single point with band energies (54 atoms, 18 k-points, bands at 6 k-points): 75 s on 32 vCPUs (Intel Xeon).", "r²SCAN+rVV10 single point with independent-particle optics (54 atoms, 36 k-points, 277 bands, k·p interpolation between the k-points): 94 s on 16 vCPUs (Intel Xeon).", "r²SCAN+rVV10 single point with independent-particle optics (54 atoms, 36 k-points, 1 k-point for the optics, 75 empty bands): 56 s on 16 vCPUs (Intel Xeon).", "Together these used 80 vCPU-minutes."]}}